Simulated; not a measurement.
{"formula": "ScCuGa5", "space_group": "P4/mmm", "property": "relaxed structure and formation energy", "method": {"name": "r²SCAN", "program": "dft", "known_error": "On alloys and other crystals with few anions or none in our tests, it missed measured formation enthalpies by 0.05 eV per atom and volumes by 1.5% on average. Its competing phases and elements may have used any of our builds. Put on one zero, their energies agreed within 0.13 meV per atom in nine of ten, but about one magnetic run in fifty ended in another state."}, "notes": ["A learned potential took the relaxation's first steps, and DFT finished it. No distortion of lower symmetry was looked for, except any that an order of spins or orbitals brings, so the crystal may be unstable against one.", "The hull is built from a list of measured and predicted phases of these elements, in the same method. Most of those were relaxed by a learned potential and then loosely by DFT, which in a few left the potential's cell as it was.", "In our tests the cohesive energies of 22 transition metals missed by 0.4 eV per atom on average, and a compound carries its elements' errors in proportion.", "The states at the Fermi level are averaged over about 0.1 eV.", "A label such as Ga1 counts that element's sites, in the structure's order.", "The formation energy is relative to hcp Sc (ferromagnetic in r²SCAN, unlike the real metal; the moments lower that metal by about 40 meV per Sc atom), fcc Cu and α-Ga.", "Our list of phases has no other structure of this formula, so none was compared."], "structure": {"cell": {"a": 4.219, "c": 6.547}, "sites": [["Sc", "1a", 0, 0, 0], ["Cu", "1b", 0, 0, 0.5], ["Ga", "1c", 0.5, 0.5, 0], ["Ga", "4i", 0, 0.5, 0.2956]], "relaxed_in": "r²SCAN", "before_relaxation": {"source": "a calculated one from the Alexandria database", "space_group": "P4/mmm", "cell": {"a": 4.244, "c": 6.716}, "sites": [["Sc", "1a", 0, 0, 0], ["Cu", "1b", 0, 0, 0.5], ["Ga", "1c", 0.5, 0.5, 0], ["Ga", "4i", 0, 0.5, 0.2946]]}}, "values": {"formation_energy_eV_per_atom": -0.305, "energy_above_hull_meV_per_atom": 30, "cohesive_energy_eV_per_atom": 3.46, "band_gap_eV": 0.0, "states_at_fermi_level_per_eV_per_atom": 0.35, "unenhanced_sommerfeld_coefficient_mJ_per_K2_per_mol_of_atoms": 0.82, "density_g_per_cm3": 6.51, "volume_Å3_per_atom": 16.65, "magnetic_order": "none", "dimensions_of_bonding": 3, "is_polar": false, "nearest_neighbours_Å": {"Cu–Ga": 2.5, "Ga–Ga": 2.68, "Sc–Ga": 2.86}, "neighbours": {"Sc": "12 Ga (8 at 2.86 and 4 at 2.98 Å) and 2 Cu at 3.27 Å", "Cu": "8 Ga at 2.50 Å and 2 Sc at 3.27 Å", "Ga1": "8 Ga at 2.86 Å and 4 Sc at 2.98 Å [cuboctahedron]", "Ga2": "2 Cu at 2.50 Å, 7 Ga (1 at 2.68, 2 at 2.86 and 4 at 2.98 Å) and 2 Sc at 2.86 Å"}, "lowest_mixture_of_other_formulas": [{"formula": "ScGa3", "space_group": "Pm-3m", "share_of_atoms": 0.571, "formation_energy_eV_per_atom": -0.513, "structure_is_from": "the Materials Project"}, {"formula": "CuGa2", "space_group": "Fm-3m", "share_of_atoms": 0.429, "formation_energy_eV_per_atom": -0.099, "structure_is_by_analogy": true}], "energy_above_that_mixture_meV_per_atom": 30}, "notes_on_the_results": {"notes": ["The CuGa₂ in the mixture lies 21 meV per atom below a measured form, which is in space group P4/mmm (COD 1524302).", "The relaxed crystal is itself among the listed phases, one from Alexandria.", "No lower state came from starting with parallel or opposed spins."]}, "run_times": {"relaxation_and_ground_state": ["The learned potential PET-MAD, first guess at the structure, which DFT may not use (7 atoms): 19 s on 4 vCPUs (AMD EPYC).", "r²SCAN single point, 10 runs: from 5 s (7 atoms, 72 k-points, spin-polarised) to 24 s (14 atoms, 144 k-points, spin-polarised, light settings) on 4 vCPUs (AMD EPYC), summing to 2.3 min.", "r²SCAN relaxation (7 atoms, 384 k-points, 5 steps): 13 s on 4 vCPUs (AMD EPYC).", "r²SCAN single point with band energies (7 atoms, 384 k-points, bands at 186 k-points): 12 s on 4 vCPUs (AMD EPYC).", "Together these used 12 vCPU-minutes."]}}